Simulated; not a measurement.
{"series": "Light impurities in Ti₃SiC₂, between the sites", "what_changes": "the guest", "about": "These values are gathered from the members' own records, and the series may have further members that aren't given here. A pair of members is compared in the methods that have both. The methods disagree on it if two put it in opposite orders, each by more than any stated margin, and it's otherwise too close to tell if one is within that margin. Signs are counted likewise. A percentage is null where the mean size is within the margin. Agreement between methods doesn't show that they're right.", "quantities": [{"quantity": "the static solution energy from the guest's element, in eV", "methods_and_checks": ["Calculated in VASP, in an ideal crystal, at r²SCAN's structures, which began from learned potentials' searches. The other methods are single points. We found no sound measurement for this sort of guest and host, so these values are unchecked."], "members": [{"member": "H", "note": "The guest's element is taken as H₂ gas.", "r²SCAN": 0.39, "r²SCAN+rVV10": 0.36, "PBEsol": 0.21, "RPBE": 0.53}, {"member": "B", "note": "The guest's element is taken as α-rhombohedral B.", "r²SCAN": 0.18, "r²SCAN+rVV10": 0.14, "PBEsol": 0.14, "RPBE": 0.25}, {"member": "N", "note": "The guest's element is taken as N₂ gas. In its lowest form the guest has taken a host atom's site, and pushed that atom out. In the lowest interstitial at least one of the host's atoms has left its own site, which may take a high barrier. The values assume that such an atom stays near, though it may go off altogether and leave the guest with a vacancy. By the quicker settings, the guest in the undisturbed crystal lies about 0.1 eV higher, and would have a higher solution energy, a stronger binding to vacancies and perhaps a lower barrier, by up to that much. Its own record lists a doubt.", "r²SCAN": -1.09, "r²SCAN+rVV10": -1.19, "PBEsol": -1.08, "RPBE": -0.5}, {"member": "O", "note": "The guest's element is taken as O₂ gas. In its lowest form the guest has taken a host atom's site, and pushed that atom out. In the lowest interstitial at least one of the host's atoms has left its own site, which may take a high barrier. The values assume that such an atom stays near, though it may go off altogether and leave the guest with a vacancy. Its own record lists a doubt.", "r²SCAN": -2.74, "r²SCAN+rVV10": -2.83, "PBEsol": -2.67, "RPBE": -2.11}, {"member": "F", "note": "The guest's element is taken as F₂ gas.", "r²SCAN": -2.36, "r²SCAN+rVV10": -2.39, "PBEsol": -1.95, "RPBE": -1.75}, {"member": "Cl", "note": "The guest's element is taken as Cl₂ gas. In its lowest form the guest has taken a host atom's site, and pushed that atom out. In the lowest interstitial at least one of the host's atoms has left its own site, which may take a high barrier. The values assume that such an atom stays near, though it may go off altogether and leave the guest with a vacancy. By the quicker settings, the guest in the undisturbed crystal lies about 8.7 eV higher, and would have a higher solution energy, a stronger binding to vacancies and perhaps a lower barrier, by up to that much. Its own record lists a doubt.", "r²SCAN": 1.04, "r²SCAN+rVV10": 0.91, "PBEsol": 1.19, "RPBE": 1.56}], "agreement": {"margin": 0.03, "all methods": {"on_each_member's_sign": {"agree": 6, "disagree": 0}, "on_each_pair's_order": {"agree": 15, "disagree": 0}}, "r²SCAN+rVV10 against r²SCAN": {"on_each_member's_sign": {"agree": 6, "disagree": 0}, "on_each_pair's_order": {"agree": 15, "disagree": 0}, "mean_difference": -0.07, "mean_absolute_difference_as_percent_of_the_mean_size": 5.4, "mean_absolute_difference_in_changes_between_members_as_percent_of_their_mean_size": 2.7}, "PBEsol against r²SCAN": {"on_each_member's_sign": {"agree": 6, "disagree": 0}, "on_each_pair's_order": {"agree": 15, "disagree": 0}, "mean_difference": 0.07, "mean_absolute_difference_as_percent_of_the_mean_size": 11.0, "mean_absolute_difference_in_changes_between_members_as_percent_of_their_mean_size": 12.6}, "RPBE against r²SCAN": {"on_each_member's_sign": {"agree": 6, "disagree": 0}, "on_each_pair's_order": {"agree": 15, "disagree": 0}, "mean_difference": 0.427, "mean_absolute_difference_as_percent_of_the_mean_size": 32.8, "mean_absolute_difference_in_changes_between_members_as_percent_of_their_mean_size": 15.1}}}, {"quantity": "the static migration barrier in the easiest direction, in eV", "methods_and_checks": [{"for": ["H"], "about": "Calculated in VASP, in an ideal crystal, at r²SCAN's structures, which began from learned potentials' searches. The other methods are single points. A check against measurements of hydrogen in compounds had too few cases for a verdict."}, {"for": ["B", "N", "O"], "about": "Calculated in VASP, in an ideal crystal, at r²SCAN's structures, which began from learned potentials' searches. The other methods are single points. A check against measurements of B, C, N or O in compounds had too few cases for a verdict."}, {"for": ["F", "Cl"], "about": "Calculated in VASP, in an ideal crystal, at r²SCAN's structures, which began from learned potentials' searches. The other methods are single points. We found no sound measurement for this sort of guest and host, so these values are unchecked."}], "members": [{"member": "H", "r²SCAN": 0.39, "r²SCAN+rVV10": 0.39, "PBEsol": 0.35, "RPBE": 0.34}, {"member": "B", "r²SCAN": 1.43, "r²SCAN+rVV10": 1.46, "PBEsol": 1.48, "RPBE": 1.36}, {"member": "N", "note": "In its lowest form the guest has taken a host atom's site, and pushed that atom out. In the lowest interstitial at least one of the host's atoms has left its own site, which may take a high barrier. The values assume that such an atom stays near, though it may go off altogether and leave the guest with a vacancy. By the quicker settings, the guest in the undisturbed crystal lies about 0.1 eV higher, and would have a higher solution energy, a stronger binding to vacancies and perhaps a lower barrier, by up to that much. With vacancies in equilibrium, r²SCAN has at most about 10^-5 of the guests as interstitials at 400 °C. Its own record lists a doubt.", "r²SCAN": 1.96, "r²SCAN+rVV10": 1.94, "PBEsol": 1.81, "RPBE": 1.79}, {"member": "O", "note": "In its lowest form the guest has taken a host atom's site, and pushed that atom out. In the lowest interstitial at least one of the host's atoms has left its own site, which may take a high barrier. The values assume that such an atom stays near, though it may go off altogether and leave the guest with a vacancy. With vacancies in equilibrium, r²SCAN has at most about 10^-5 of the guests as interstitials at 400 °C. Its own record lists a doubt.", "r²SCAN": 1.2, "r²SCAN+rVV10": 1.23, "PBEsol": 1.34, "RPBE": 1.08}, {"member": "F", "note": "With vacancies in equilibrium, r²SCAN has at most about 10^-1 of the guests as interstitials at 400 °C.", "r²SCAN": 1.17, "r²SCAN+rVV10": 1.18, "PBEsol": 1.13, "RPBE": 1.12}, {"member": "Cl", "note": "In its lowest form the guest has taken a host atom's site, and pushed that atom out. In the lowest interstitial at least one of the host's atoms has left its own site, which may take a high barrier. The values assume that such an atom stays near, though it may go off altogether and leave the guest with a vacancy. By the quicker settings, the guest in the undisturbed crystal lies about 8.7 eV higher, and would have a higher solution energy, a stronger binding to vacancies and perhaps a lower barrier, by up to that much. With vacancies in equilibrium, r²SCAN has at most about 10^-7 of the guests as interstitials at 400 °C. Its own record lists a doubt.", "r²SCAN": 1.27, "r²SCAN+rVV10": 1.29, "PBEsol": 1.14, "RPBE": 1.09}], "agreement": {"margin": 0.03, "all methods": {"on_each_member's_sign": {"agree": 6, "disagree": 0}, "on_each_pair's_order": {"agree": 12, "disagree": 2, "too_close_to_tell": 1}}, "r²SCAN+rVV10 against r²SCAN": {"on_each_member's_sign": {"agree": 6, "disagree": 0}, "on_each_pair's_order": {"agree": 14, "disagree": 0, "too_close_to_tell": 1}, "mean_difference": 0.0117, "mean_absolute_difference_as_percent_of_the_mean_size": 1.5, "mean_absolute_difference_in_changes_between_members_as_percent_of_their_mean_size": 4.0}, "PBEsol against r²SCAN": {"on_each_member's_sign": {"agree": 6, "disagree": 0}, "on_each_pair's_order": {"agree": 12, "disagree": 1, "too_close_to_tell": 2}, "mean_difference": -0.0283, "mean_absolute_difference_as_percent_of_the_mean_size": 7.4, "mean_absolute_difference_in_changes_between_members_as_percent_of_their_mean_size": 22.9}, "RPBE against r²SCAN": {"on_each_member's_sign": {"agree": 6, "disagree": 0}, "on_each_pair's_order": {"agree": 12, "disagree": 0, "too_close_to_tell": 3}, "mean_difference": -0.107, "mean_absolute_difference_as_percent_of_the_mean_size": 8.6, "mean_absolute_difference_in_changes_between_members_as_percent_of_their_mean_size": 12.2}}}, {"quantity": "log₁₀ of a lone interstitial's diffusivity in m²/s, in the fastest direction at 400 °C, by transition-state theory with the guest's own vibrations", "methods_and_checks": [{"for": ["H"], "about": "Calculated in VASP, in an ideal crystal, at r²SCAN's structures, which began from learned potentials' searches. The other methods are single points. A check against measurements of hydrogen in compounds had too few cases for a verdict."}, {"for": ["B", "N", "O"], "about": "Calculated in VASP, in an ideal crystal, at r²SCAN's structures, which began from learned potentials' searches. The other methods are single points. A check against measurements of B, C, N or O in compounds had too few cases for a verdict."}, {"for": ["F", "Cl"], "about": "Calculated in VASP, in an ideal crystal, at r²SCAN's structures, which began from learned potentials' searches. The other methods are single points. We found no sound measurement for this sort of guest and host, so these values are unchecked."}], "members": [{"member": "H", "r²SCAN": -9.3, "r²SCAN+rVV10": -9.3, "PBEsol": -9.2, "RPBE": -8.9}, {"member": "B", "r²SCAN": -16.6, "r²SCAN+rVV10": -16.8, "PBEsol": -17.0, "RPBE": -16.1}, {"member": "N", "note": "In its lowest form the guest has taken a host atom's site, and pushed that atom out. In the lowest interstitial at least one of the host's atoms has left its own site, which may take a high barrier. The values assume that such an atom stays near, though it may go off altogether and leave the guest with a vacancy. By the quicker settings, the guest in the undisturbed crystal lies about 0.1 eV higher, and would have a higher solution energy, a stronger binding to vacancies and perhaps a lower barrier, by up to that much. With vacancies in equilibrium, r²SCAN has at most about 10^-5 of the guests as interstitials at 400 °C. Its own record lists a doubt.", "r²SCAN": -21.1, "r²SCAN+rVV10": -20.9, "PBEsol": -19.9, "RPBE": -19.8}, {"member": "O", "note": "In its lowest form the guest has taken a host atom's site, and pushed that atom out. In the lowest interstitial at least one of the host's atoms has left its own site, which may take a high barrier. The values assume that such an atom stays near, though it may go off altogether and leave the guest with a vacancy. With vacancies in equilibrium, r²SCAN has at most about 10^-5 of the guests as interstitials at 400 °C. Its own record lists a doubt.", "r²SCAN": -15.5, "r²SCAN+rVV10": -15.8, "PBEsol": -16.4, "RPBE": -14.6}, {"member": "F", "note": "With vacancies in equilibrium, r²SCAN has at most about 10^-1 of the guests as interstitials at 400 °C.", "r²SCAN": -14.8, "r²SCAN+rVV10": -14.9, "PBEsol": -14.2, "RPBE": -14.1}, {"member": "Cl", "note": "In its lowest form the guest has taken a host atom's site, and pushed that atom out. In the lowest interstitial at least one of the host's atoms has left its own site, which may take a high barrier. The values assume that such an atom stays near, though it may go off altogether and leave the guest with a vacancy. By the quicker settings, the guest in the undisturbed crystal lies about 8.7 eV higher, and would have a higher solution energy, a stronger binding to vacancies and perhaps a lower barrier, by up to that much. With vacancies in equilibrium, r²SCAN has at most about 10^-7 of the guests as interstitials at 400 °C. Its own record lists a doubt.", "r²SCAN": -16.9, "r²SCAN+rVV10": -17.1, "PBEsol": -16.0, "RPBE": -15.5}], "agreement": {"margin": 0.3, "all methods": {"on_each_member's_sign": {"agree": 6, "disagree": 0}, "on_each_pair's_order": {"agree": 13, "disagree": 1, "too_close_to_tell": 1}}, "r²SCAN+rVV10 against r²SCAN": {"on_each_member's_sign": {"agree": 6, "disagree": 0}, "on_each_pair's_order": {"agree": 14, "disagree": 0, "too_close_to_tell": 1}, "mean_difference": -0.1, "mean_absolute_difference_as_percent_of_the_mean_size": 1.1, "mean_absolute_difference_in_changes_between_members_as_percent_of_their_mean_size": 4.8}, "PBEsol against r²SCAN": {"on_each_member's_sign": {"agree": 6, "disagree": 0}, "on_each_pair's_order": {"agree": 13, "disagree": 1, "too_close_to_tell": 1}, "mean_difference": 0.25, "mean_absolute_difference_as_percent_of_the_mean_size": 4.4, "mean_absolute_difference_in_changes_between_members_as_percent_of_their_mean_size": 22.4}, "RPBE against r²SCAN": {"on_each_member's_sign": {"agree": 6, "disagree": 0}, "on_each_pair's_order": {"agree": 14, "disagree": 0, "too_close_to_tell": 1}, "mean_difference": 0.867, "mean_absolute_difference_as_percent_of_the_mean_size": 5.5, "mean_absolute_difference_in_changes_between_members_as_percent_of_their_mean_size": 11.4}}}]}